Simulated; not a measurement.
{"formula": "NiO", "space_group": "Fm-3m", "property": "Bader charges", "method": {"name": "r²SCAN+U (U = 2.4 eV on Ni), with Bader's analysis of the density", "program": "our DFT code", "known_error": "In our tests on over 100 crystals, our DFT code's and VASP's mean charges of an element differed by 0.01 e in the median, and by about 0.3 e at most, in perchlorates, where our DFT code's match a calculation with all the electrons."}, "notes": ["A Bader charge is not an oxidation state: in a salt it's usually smaller, and in an alloy it also counts how the atoms share the space.", "Our own script averages the atoms' charges, and gives any maximum of the density on a bond between two like atoms of a non-metal or metalloid to those atoms.", "The remaining notes are on the crystal's structure and ground state.", "In our tests on oxides of divalent Mn or Ni, the gap in r²SCAN with a U was mostly too narrow, by up to 1.8 eV.", "r²SCAN+U can choose the wrong magnetic order, or give one to a crystal that really has none."], "caution": "The crystal's structure or ground state is in some doubt; see the notes after the results.", "values": {"mean_charges_e": {"Ni": 1.3, "O": -1.3}, "mean_basin_volumes_Å3": {"Ni": 8.3, "O": 10.0}}, "structure": {"cell": {"a": 4.183}, "sites": [["Ni", "4a", 0, 0, 0], ["O", "4b", 0.5, 0.5, 0.5]], "relaxed_in": "r²SCAN+U (U = 2.4 eV on Ni)", "starting_structure": "a measured one from the Crystallography Open Database"}, "ground_state": {"method": "r²SCAN+U", "program": "our DFT code", "energy_above_hull_meV_per_atom": 0, "magnetic_order": "antiferromagnetic"}, "notes_on_the_results": {"notes": ["The remaining notes are on the crystal's structure and ground state.", "The lowest calculated mixture of competing phases rests on the fitted energy of Ni, with which that metal's compounds are usually off by 0.1 eV for each of its atoms, and seldom by over 0.3. Alloys and other metal-rich compounds of Ni are left out in r²SCAN+U, and one of them might lower the mixture."]}, "run_times": {"this_property": ["Our DFT code, r²SCAN+U single point with Bader charges (4 atoms, 1,323 k-points, spin-polarised): 7 s on 4 vCPUs (AMD EPYC)."]}}